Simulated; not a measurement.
{"material": "amorphous B₀.₈Al₀.₂O₁.₅ on monolayer WS₂", "family": "amorphous insulators on monolayer channels", "design": {"channel": "WS2", "host": "B", "guest": "Al", "share": 0.2, "nitrogen": 0}, "what": "one periodic stack of amorphous B₀.₈Al₀.₂O₁.₅ and monolayer WS₂, with two interfaces", "formula": "Al11W12B45H8O88S24", "method": "A stack is periodic, with one perfect trigonal prismatic sheet of 12 formula units between the two faces of a film of the insulator. The film was melted and quenched alone by the learned potential PET-MAD, with every mass set to 25 u, and four hydrogens on each face, which extra anions balance (two H₂O in an oxide). Restraints kept it within 21 Å, the anions apart, and each hydrogen on an anion near its face. That potential, with D3's dispersion, laid the sheet on the film and set the stack's height. Then r²SCAN+rVV10 relaxed its atoms for up to about eight steps at Γ, and r²SCAN at one other k-point lined up the sheet and the film's middle by the potentials at their atoms. The insulator's edges are medians over 6 cells of the glass alone, which PET-MAD quenched and r²SCAN relaxed. They are from PBE0 with 1/ε∞ of exact exchange, in one snapshot of PET-MAD's zero-point and 300 K vibrations. The sheet is cut from the 2H crystal, as r²SCAN+rVV10 relaxes that. Its edges are the free sheet's in HSE06, each moved as spin–orbit coupling moves r²SCAN's. The code is our DFT code, but for the crystal, the spin–orbit shifts and the glass's ε∞, which are VASP's.", "check_against_measurements": {"summary": "This method failed its check, against 20 barriers for holes by photoemission on MoS₂ and WS₂ of one or more layers. A change of insulator was 1.31 eV off (root mean square), where 0.5 was allowed and predicting no change gives 1.28. The values were 1.0 eV off, and the worst, one each of TiO₂ and ZnO, 2.5 eV. Three changes of channel on silica were 0.95 eV off, against 0.57. Six conduction edges by internal photoemission were from 0.4 eV too low to 1.4 eV too high. These figures are from before hydrogen was tethered to the anions in the melt. The channel's gap, which the barrier for electrons subtracts, is unchecked, as are the density, the permittivity and the bonds.", "properties": {}}, "caveats": ["The barriers rest on the dipoles of the film's faces, which the potential and the assumed amount of hydrogen set, and the standard errors leave that out. The potential feels no long-range field, and nothing keeps a film unpolarised. So a stack's barriers are for the film's middle, between faces whose own can differ by 2 eV. An insulator that is grown on a sheet may meet it quite differently, and its screening of the sheet's gap isn't included.", "A stack has a gap if r²SCAN gives it over 0.3 eV at its one k-point. The others are averaged in, and the mean is unsound if they are the majority.", "By our own rule, a cell is partly crystallised if its cations' strongest Bragg peak is over half a perfect crystal's. Glassy ones have 0.15 to 0.4 of it, and some lie between.", "The hybrid's gaps of these glasses can miss those of real films by about 2 eV either way. Silica's is 9.9 eV against a measured 8.9 (Afanas'ev and Stesmans, 2000).", "The quick quench leaves defects in some films, such as molecules of water, or silicon with under four anions."], "this_stack": {"electron_barrier_ev": 2.984, "hole_barrier_ev": 4.243, "r2scan_gap_at_one_k_point_ev": 2.48}, "mean_of_all_stacks": {"electron_barrier_ev": 3.099, "hole_barrier_ev": 4.127, "percent_with_a_gap": 100.0}, "partly_crystallised": false, "strongest_bragg_peak_of_the_cations": 0.141, "closest_pair_across_without_hydrogen": {"atoms": "S–O", "angstrom": 2.92}, "hydrogens_on_no_anion": 0, "quench_ps": 14.7, "structure_from_learned_potential": {"lattice_angstrom": [[10.97, 0.0, 0.0], [-5.485, 9.5, 0.0], [0.0, 0.0, 27.678]], "sites_fractional": [["W", 0.1847, 0.6842, 0.0527], ["S", 0.8512, 0.3508, 0.9965], ["S", 0.8514, 0.3511, 0.1094], ["W", 0.3516, 0.0173, 0.053], ["S", 0.0175, 0.6847, 0.9966], ["S", 0.0178, 0.6845, 0.1093], ["W", 0.1856, 0.1843, 0.053], ["S", 0.8527, 0.8521, 0.9965], ["S", 0.8513, 0.8515, 0.1093], ["W", 0.3519, 0.518, 0.0525], ["S", 0.0184, 0.1848, 0.9968], ["S", 0.0189, 0.185, 0.1092], ["W", 0.5181, 0.8514, 0.0526], ["S", 0.1845, 0.5173, 0.9962], ["S", 0.1855, 0.5181, 0.1088], ["W", 0.5191, 0.3514, 0.0522], ["S", 0.1853, 0.0173, 0.9968], ["S", 0.1851, 0.0183, 0.1096], ["W", 0.6851, 0.6851, 0.0525], ["S", 0.3511, 0.3506, 0.996], ["S", 0.3536, 0.3521, 0.1083], ["W", 0.8509, 0.0175, 0.0529], ["S", 0.5184, 0.6849, 0.996], ["S", 0.5181, 0.685, 0.1087], ["W", 0.6842, 0.1839, 0.0529], ["S", 0.3511, 0.851, 0.9963], ["S", 0.3512, 0.8506, 0.1093], ["W", 0.8505, 0.5175, 0.0529], ["S", 0.5176, 0.1833, 0.9962], ["S", 0.5175, 0.1848, 0.1093], ["W", 0.0182, 0.8516, 0.0531], ["S", 0.6853, 0.5187, 0.996], ["S", 0.6839, 0.5186, 0.1091], ["W", 0.0182, 0.3515, 0.053], ["S", 0.6848, 0.0179, 0.9962], ["S", 0.6844, 0.0175, 0.1094], ["O", 0.0227, 0.584, 0.6612], ["O", 0.7375, 0.1863, 0.6737], ["O", 0.7125, 0.6306, 0.6497], ["B", 0.4275, 0.3713, 0.5063], ["O", 0.9345, 0.5279, 0.544], ["O", 0.8282, 0.0771, 0.4475], ["O", 0.7576, 0.5099, 0.4376], ["O", 0.6921, 0.1505, 0.3184], ["O", 0.0884, 0.0726, 0.8958], ["O", 0.2466, 0.3179, 0.7267], ["B", 0.8302, 0.0751, 0.4966], ["O", 0.8624, 0.0651, 0.6076], ["B", 0.1712, 0.0642, 0.2523], ["B", 0.0456, 0.6486, 0.5605], ["O", 0.6218, 0.9136, 0.2368], ["B", 0.5625, 0.1366, 0.3098], ["B", 0.7181, 0.281, 0.8063], ["O", 0.5896, 0.9692, 0.7421], ["B", 0.6036, 0.609, 0.8786], ["O", 0.2423, 0.5728, 0.7075], ["O", 0.5804, 0.4506, 0.4966], ["O", 0.9353, 0.0753, 0.5226], ["O", 0.4382, 0.34, 0.2534], ["B", 0.0453, 0.7982, 0.7243], ["O", 0.5305, 0.1069, 0.5382], ["O", 0.7231, 0.7313, 0.8925], ["O", 0.4907, 0.6932, 0.7169], ["O", 0.5613, 0.9175, 0.8582], ["O", 0.0343, 0.7289, 0.5959], ["O", 0.7446, 0.8198, 0.5972], ["B", 0.4274, 0.2086, 0.2602], ["B", 0.0139, 0.5741, 0.3054], ["B", 0.1738, 0.2079, 0.3867], ["B", 0.1865, 0.9973, 0.3702], ["O", 0.5687, 0.2726, 0.4474], ["O", 0.7758, 0.6904, 0.4906], ["B", 0.9738, 0.0186, 0.8667], ["O", 0.0487, 0.1386, 0.4121], ["O", 0.9802, 0.9381, 0.8269], ["O", 0.9015, 0.7486, 0.4174], ["Al", 0.728, 0.1478, 0.7405], ["O", 0.6928, 0.5558, 0.2436], ["O", 0.1175, 0.149, 0.2683], ["O", 0.7163, 0.0695, 0.5197], ["B", 0.2534, 0.4227, 0.4785], ["O", 0.5013, 0.0489, 0.4174], ["B", 0.402, 0.01, 0.3822], ["B", 0.8149, 0.6537, 0.4487], ["B", 0.4774, 0.0229, 0.5775], ["B", 0.8679, 0.3875, 0.5533], ["Al", 0.7289, 0.0035, 0.8317], ["Al", 0.2514, 0.3503, 0.5734], ["O", 0.738, 0.7821, 0.2241], ["O", 0.6186, 0.4958, 0.8668], ["O", 0.3001, 0.4464, 0.6253], ["Al", 0.6604, 0.8361, 0.7271], ["O", 0.7424, 0.1697, 0.8139], ["O", 0.8936, 0.1618, 0.7409], ["O", 0.891, 0.5454, 0.272], ["O", 0.2308, 0.3438, 0.3733], ["O", 0.1651, 0.1274, 0.7822], ["B", 0.6953, 0.609, 0.6983], ["O", 0.8619, 0.0345, 0.8727], ["O", 0.868, 0.0224, 0.2452], ["B", 0.724, 0.5071, 0.8365], ["O", 0.7372, 0.9252, 0.6734], ["O", 0.5447, 0.6512, 0.5094], ["O", 0.4103, 0.9995, 0.8854], ["B", 0.2183, 0.4527, 0.3919], ["Al", 0.2292, 0.4137, 0.6807], ["O", 0.5503, 0.2118, 0.2718], ["B", 0.7624, 0.1768, 0.362], ["Al", 0.3463, 0.4461, 0.237], ["O", 0.3514, 0.3792, 0.4683], ["B", 0.7088, 0.6809, 0.6057], ["O", 0.6387, 0.4816, 0.7172], ["O", 0.3847, 0.3222, 0.5496], ["O", 0.0378, 0.8073, 0.6754], ["O", 0.2186, 0.3597, 0.1942], ["B", 0.6035, 0.1494, 0.6538], ["Al", 0.0767, 0.5716, 0.7194], ["O", 0.9917, 0.4098, 0.7491], ["O", 0.7559, 0.3053, 0.5227], ["Al", 0.9507, 0.7491, 0.3588], ["B", 0.9947, 0.0343, 0.249], ["B", 0.4758, 0.7106, 0.5176], ["B", 0.9709, 0.1081, 0.5699], ["B", 0.6705, 0.1628, 0.5268], ["B", 0.2042, 0.522, 0.3109], ["O", 0.2152, 0.4299, 0.5238], ["O", 0.737, 0.8832, 0.7884], ["O", 0.9022, 0.3282, 0.5893], ["O", 0.8131, 0.6838, 0.3152], ["B", 0.4679, 0.9618, 0.8488], ["Al", 0.8901, 0.2262, 0.6373], ["B", 0.2738, 0.23, 0.752], ["O", 0.3044, 0.0882, 0.2529], ["O", 0.2623, 0.9389, 0.3906], ["O", 0.1722, 0.6932, 0.537], ["B", 0.7399, 0.9039, 0.2349], ["O", 0.7441, 0.7251, 0.7288], ["O", 0.6723, 0.592, 0.5677], ["O", 0.3462, 0.9041, 0.576], ["B", 0.9194, 0.1242, 0.4094], ["O", 0.413, 0.7803, 0.5226], ["Al", 0.5512, 0.3042, 0.7233], ["B", 0.4561, 0.9122, 0.7625], ["O", 0.0507, 0.9502, 0.233], ["B", 0.03, 0.7025, 0.6446], ["O", 0.5043, 0.5839, 0.2152], ["B", 0.9796, 0.2955, 0.7267], ["O", 0.2459, 0.1408, 0.3758], ["O", 0.0221, 0.6419, 0.3445], ["O", 0.0688, 0.9229, 0.3449], ["O", 0.7379, 0.3862, 0.8356], ["O", 0.5283, 0.2011, 0.6724], ["Al", 0.8293, 0.782, 0.7875], ["O", 0.4291, 0.9707, 0.8015], ["O", 0.4438, 0.0527, 0.3348], ["O", 0.8062, 0.6262, 0.8121], ["O", 0.4745, 0.5978, 0.8755], ["O", 0.3959, 0.2316, 0.7543], ["O", 0.2097, 0.5422, 0.36], ["O", 0.3509, 0.792, 0.7433], ["B", 0.6604, 0.6052, 0.5188], ["B", 0.6426, 0.4107, 0.4598], ["O", 0.0924, 0.524, 0.2861], ["O", 0.5589, 0.0511, 0.6178], ["O", 0.0089, 0.8869, 0.7519], ["B", 0.6022, 0.1892, 0.4209], ["O", 0.7287, 0.241, 0.3983], ["O", 0.0977, 0.1904, 0.5865], ["O", 0.2963, 0.5016, 0.2866], ["O", 0.0341, 0.3134, 0.6781], ["O", 0.6702, 0.2694, 0.7582], ["B", 0.3038, 0.7933, 0.5462], ["B", 0.0676, 0.9955, 0.7861], ["O", 0.0691, 0.7084, 0.7489], ["B", 0.6387, 0.643, 0.2268], ["B", 0.7958, 0.6034, 0.2784], ["O", 0.8708, 0.1511, 0.3666], ["B", 0.7758, 0.9269, 0.6284], ["B", 0.3686, 0.688, 0.7217], ["O", 0.2085, 0.4707, 0.4402], ["H", 0.1244, 0.3184, 0.2064], ["H", 0.5405, 0.4134, 0.2534], ["H", 0.6438, 0.0054, 0.2482], ["H", 0.8812, 0.4938, 0.2425], ["H", 0.7077, 0.8066, 0.9027], ["H", 0.081, 0.1277, 0.9216], ["H", 0.4789, 0.6875, 0.8791], ["H", 0.3466, 0.0294, 0.8739]]}, "structure_after_r2scan": {"lattice_angstrom": [[10.97, 0.0, 0.0], [-5.485, 9.5, 0.0], [0.0, 0.0, 27.678]], "sites_fractional": [["W", 0.2326, 0.727, 0.0491], ["S", 0.8993, 0.3943, 0.992], ["S", 0.8989, 0.3938, 0.1054], ["W", 0.3993, 0.0601, 0.0489], ["S", 0.0666, 0.7273, 0.9921], ["S", 0.0656, 0.7273, 0.1057], ["W", 0.2332, 0.2267, 0.0488], ["S", 0.8997, 0.8932, 0.9916], ["S", 0.8991, 0.894, 0.105], ["W", 0.3987, 0.5592, 0.0489], ["S", 0.0661, 0.2277, 0.9923], ["S", 0.0642, 0.2251, 0.1045], ["W", 0.5654, 0.8941, 0.0488], ["S", 0.2327, 0.5607, 0.9922], ["S", 0.2325, 0.5601, 0.1057], ["W", 0.5656, 0.3935, 0.0485], ["S", 0.2337, 0.0599, 0.9921], ["S", 0.2328, 0.0606, 0.1057], ["W", 0.7327, 0.727, 0.0484], ["S", 0.399, 0.3932, 0.9917], ["S", 0.3997, 0.3928, 0.1054], ["W", 0.8981, 0.0596, 0.048], ["S", 0.5648, 0.727, 0.9923], ["S", 0.566, 0.7272, 0.1051], ["W", 0.7324, 0.2272, 0.0485], ["S", 0.3985, 0.8929, 0.9923], ["S", 0.3992, 0.8938, 0.1059], ["W", 0.8995, 0.5609, 0.0487], ["S", 0.5655, 0.2267, 0.9919], ["S", 0.5661, 0.2273, 0.1054], ["W", 0.0666, 0.8941, 0.0487], ["S", 0.7327, 0.5601, 0.9918], ["S", 0.7321, 0.5604, 0.1053], ["W", 0.0658, 0.3942, 0.0488], ["S", 0.7313, 0.0601, 0.9916], ["S", 0.733, 0.0608, 0.1051], ["O", 0.0083, 0.5793, 0.6634], ["O", 0.7268, 0.1774, 0.6732], ["O", 0.699, 0.6172, 0.6553], ["B", 0.4188, 0.3456, 0.5115], ["O", 0.9008, 0.5074, 0.548], ["O", 0.8239, 0.0652, 0.4479], ["O", 0.7459, 0.4905, 0.4425], ["O", 0.7017, 0.1635, 0.3181], ["O", 0.0981, 0.0973, 0.8902], ["O", 0.2399, 0.3194, 0.7291], ["B", 0.8211, 0.0613, 0.4971], ["O", 0.8574, 0.0548, 0.61], ["B", 0.1714, 0.0651, 0.2529], ["B", 0.0128, 0.624, 0.5671], ["O", 0.6292, 0.9225, 0.2196], ["B", 0.5699, 0.142, 0.3088], ["B", 0.7032, 0.278, 0.8038], ["O", 0.5733, 0.9637, 0.7422], ["B", 0.5654, 0.5905, 0.8717], ["O", 0.2312, 0.571, 0.7096], ["O", 0.5711, 0.4257, 0.503], ["O", 0.9272, 0.0666, 0.5242], ["O", 0.4384, 0.342, 0.2526], ["B", 0.0287, 0.7932, 0.7263], ["O", 0.5065, 0.0674, 0.5385], ["O", 0.6812, 0.7253, 0.8763], ["O", 0.4794, 0.6886, 0.719], ["O", 0.5588, 0.9278, 0.8618], ["O", 0.9961, 0.7111, 0.5985], ["O", 0.7433, 0.8078, 0.601], ["B", 0.4287, 0.2119, 0.2607], ["B", 0.993, 0.5509, 0.3072], ["B", 0.1655, 0.1814, 0.3861], ["B", 0.1742, 0.9674, 0.3663], ["O", 0.5576, 0.2523, 0.4512], ["O", 0.7532, 0.6707, 0.4932], ["B", 0.9733, 0.0316, 0.8665], ["O", 0.0388, 0.1146, 0.4104], ["O", 0.97, 0.9386, 0.8292], ["O", 0.8769, 0.728, 0.4192], ["Al", 0.7148, 0.1415, 0.7402], ["O", 0.6881, 0.5539, 0.2411], ["O", 0.1124, 0.1425, 0.2717], ["O", 0.7045, 0.0523, 0.5188], ["B", 0.2624, 0.413, 0.4802], ["O", 0.4835, 0.0337, 0.4166], ["B", 0.3974, 0.996, 0.3774], ["B", 0.795, 0.6343, 0.4519], ["B", 0.4566, 0.9953, 0.5805], ["B", 0.8426, 0.3668, 0.5561], ["Al", 0.7237, 0.0098, 0.834], ["Al", 0.2508, 0.349, 0.577], ["O", 0.7396, 0.783, 0.2242], ["O", 0.5874, 0.4846, 0.8567], ["O", 0.2978, 0.4471, 0.6282], ["Al", 0.6486, 0.833, 0.7295], ["O", 0.7323, 0.17, 0.812], ["O", 0.8818, 0.1577, 0.7403], ["O", 0.8812, 0.5366, 0.2709], ["O", 0.23, 0.3203, 0.3756], ["O", 0.1513, 0.1243, 0.7823], ["B", 0.6774, 0.6015, 0.7043], ["O", 0.8618, 0.0473, 0.8731], ["O", 0.8709, 0.0264, 0.2394], ["B", 0.707, 0.5034, 0.8329], ["O", 0.726, 0.9172, 0.6751], ["O", 0.5185, 0.6114, 0.5185], ["O", 0.4129, 0.0192, 0.8875], ["B", 0.2088, 0.4246, 0.3933], ["Al", 0.2217, 0.4134, 0.683], ["O", 0.5537, 0.2184, 0.2719], ["B", 0.7608, 0.1732, 0.3631], ["Al", 0.343, 0.4448, 0.2369], ["O", 0.3424, 0.3484, 0.4721], ["B", 0.7038, 0.6683, 0.6106], ["O", 0.6116, 0.4745, 0.7241], ["O", 0.3729, 0.3022, 0.5552], ["O", 0.0106, 0.7976, 0.6776], ["O", 0.2256, 0.3495, 0.1927], ["B", 0.5952, 0.1447, 0.6524], ["Al", 0.066, 0.5692, 0.7212], ["O", 0.9795, 0.4059, 0.7501], ["O", 0.7268, 0.2798, 0.5277], ["Al", 0.9272, 0.7221, 0.361], ["B", 0.9954, 0.0351, 0.2471], ["B", 0.4294, 0.644, 0.5322], ["B", 0.9626, 0.1045, 0.5713], ["B", 0.6489, 0.1357, 0.5287], ["B", 0.1828, 0.4951, 0.312], ["O", 0.2485, 0.4506, 0.5259], ["O", 0.7279, 0.8889, 0.7899], ["O", 0.8891, 0.3115, 0.5897], ["O", 0.7922, 0.6614, 0.3168], ["B", 0.4656, 0.9725, 0.852], ["Al", 0.8823, 0.2168, 0.6392], ["B", 0.2596, 0.221, 0.7511], ["O", 0.3053, 0.0909, 0.2548], ["O", 0.2563, 0.9103, 0.3805], ["O", 0.1445, 0.6537, 0.5519], ["B", 0.744, 0.909, 0.2269], ["O", 0.7291, 0.7202, 0.7337], ["O", 0.6682, 0.5773, 0.573], ["O", 0.3233, 0.8786, 0.5828], ["B", 0.9136, 0.1101, 0.4094], ["O", 0.3837, 0.7271, 0.5437], ["Al", 0.5348, 0.2965, 0.7207], ["B", 0.446, 0.9072, 0.7671], ["O", 0.055, 0.9554, 0.2301], ["B", 0.0045, 0.6933, 0.6472], ["O", 0.4998, 0.5908, 0.2186], ["B", 0.969, 0.2924, 0.7275], ["O", 0.2337, 0.1109, 0.3738], ["O", 0.9917, 0.6074, 0.3481], ["O", 0.05, 0.8921, 0.3447], ["O", 0.7208, 0.3826, 0.8328], ["O", 0.5279, 0.2093, 0.6671], ["Al", 0.8144, 0.782, 0.7928], ["O", 0.424, 0.9741, 0.8045], ["O", 0.4515, 0.0501, 0.3324], ["O", 0.8024, 0.627, 0.8141], ["O", 0.4316, 0.5608, 0.8816], ["O", 0.3731, 0.2067, 0.7478], ["O", 0.1823, 0.5034, 0.3617], ["O", 0.3404, 0.7783, 0.7536], ["B", 0.6453, 0.584, 0.5244], ["B", 0.6324, 0.3894, 0.465], ["O", 0.0729, 0.5024, 0.2878], ["O", 0.5438, 0.0362, 0.6197], ["O", 0.9955, 0.8822, 0.7547], ["B", 0.5889, 0.1712, 0.4224], ["O", 0.7166, 0.2224, 0.401], ["O", 0.0886, 0.1965, 0.5868], ["O", 0.2803, 0.4854, 0.287], ["O", 0.0268, 0.3114, 0.6791], ["O", 0.6541, 0.2623, 0.7558], ["B", 0.2775, 0.754, 0.5603], ["B", 0.0559, 0.9918, 0.7878], ["O", 0.0627, 0.7089, 0.7497], ["B", 0.6355, 0.6457, 0.2269], ["B", 0.7841, 0.5919, 0.2778], ["O", 0.8687, 0.1465, 0.3677], ["B", 0.77, 0.9162, 0.6311], ["B", 0.3573, 0.6814, 0.7268], ["O", 0.2099, 0.4511, 0.4416], ["H", 0.1281, 0.3181, 0.1985], ["H", 0.5406, 0.4158, 0.2505], ["H", 0.6519, 0.0193, 0.2212], ["H", 0.8785, 0.4933, 0.2401], ["H", 0.6579, 0.789, 0.8925], ["H", 0.1003, 0.1624, 0.9142], ["H", 0.4262, 0.644, 0.8887], ["H", 0.35, 0.0498, 0.8755]]}, "definitions": "The barrier for holes is the channel's valence edge less the insulator's, and that for electrons is the insulator's conduction edge less the channel's. By our own rule, the glass's valence edge passes over one filled level for every 20 anions, which in oxides usually puts it 0.2 to 0.7 eV under the highest, and with nitrogen can put it further. Its conduction edge passes over up to as many empty levels that are spread over fewer than ten atoms.", "run_times": ["r²SCAN and HSE06 on the channel in our DFT code, 2 runs (3 to 12 atoms): 22 to 28 s each on 16 vCPUs (AMD EPYC, Intel Xeon).", "melt, quench and vibrations of the glass with PET-MAD, 6 runs (125 atoms): 2,141 to 2,921 s each on 4 vCPUs (AMD EPYC).", "r²SCAN relaxation of the glass in our DFT code, 6 runs (125 atoms): 354 to 1,582 s each on 16 vCPUs (AMD EPYC, Intel Xeon).", "levels of the glass in our DFT code, once with HSE06 and twice with dielectric-dependent PBE0, 6 runs (125 atoms): 179 to 398 s each on 16 vCPUs (AMD EPYC, Intel Xeon).", "melt and quench of the film with PET-MAD, 16 runs (152 atoms): 2,791 to 3,656 s each on 4 vCPUs (AMD EPYC).", "relaxation of the sheet on the film with PET-MAD and D3, 16 runs (188 atoms): 478 to 703 s each on 4 vCPUs (AMD EPYC).", "r²SCAN+rVV10 relaxation of the stack in our DFT code, 16 runs (188 atoms): 52 to 246 s each on 16 vCPUs (AMD EPYC, Intel Xeon)."]}